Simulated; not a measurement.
{"formula": "Y6RhAg5", "space_group": "Cmmm", "property": "electric field gradients and quadrupole couplings", "method": {"name": "r²SCAN", "program": "dft", "known_error": "In our tests on 74 crystals, 83 quadrupole couplings of various elements lay typically 10% from the measured ones, and within 25% four times in five, though small ones can be far off."}, "caution": "Some of these results are doubtful; see the notes after them.", "values": {"sites": null}, "structure": {"cell": {"a": 5.063, "b": 15.196, "c": 7.217}, "sites": [["Y", "4k", 0, 0, 0.2379], ["Y", "8n", 0, 0.3397, 0.2444], ["Rh", "2b", 0.5, 0, 0], ["Ag", "2c", 0.5, 0, 0.5], ["Ag", "4i", 0, 0.1732, 0], ["Ag", "4j", 0, 0.1671, 0.5]], "relaxed_in": "r²SCAN", "starting_structure": "a calculated one from the Alexandria database"}, "ground_state": {"method": "r²SCAN", "program": "dft", "energy_above_hull_meV_per_atom": 4, "magnetic_order": "none"}, "notes_on_the_results": {"notes": ["The gradients are for atoms at rest. Vzz is the tensor's principal value of largest size, in 10²¹ V/m², and η its asymmetry. A site's number counts its element's sites in the structure's order. None is given as a value, since a gradient at Ag didn't settle.", "At Ag1, Vzz = −2.04 along a and η = 0.31. A coarser mesh of k-points changes it by 20%.", "The gradient at Ag2 didn't settle, since its Vzz of about −0.56 changes by 0.52 on a coarser mesh of k-points.", "The gradient at Ag3 didn't settle, since its Vzz of about +1.09 changes by 0.43 on a coarser mesh of k-points.", "By Löwdin's projections, Ag1's d orbitals hold 9.74 electrons, and dxy + dx²−y² − (dxz + dyz)/2 − dz² is −0.01, with z along the axis of Vzz. These counts move charge from anions to cations, so they compare only between sites with like neighbours, and to about 0.03 electron. A positive imbalance makes Vzz more positive, but uneven p orbitals, which aren't counted, often outweigh it.", "Vzz at other sites: Y1 +2.05, Y2 −1.14 (with η = 0.82, so of unsure sign), Rh −1.04 (with η = 0.93, so of unsure sign). Vzz at Rh is unsure, since it changes much with the k-points.", "At another element's site that isn't called unsure, a coarser mesh of k-points may change the gradient by up to a quarter, or by 0.04 × 10²¹ V/m² where it is small."]}, "run_times": {"this_property": ["r²SCAN single point with electric field gradients, 2 runs (12 atoms): 12 s (320 k-points) and 17 s (648 k-points) on 16 vCPUs (AMD EPYC).", "r²SCAN single point (12 atoms, 320 k-points): 14 s on 16 vCPUs (AMD EPYC).", "Together these used 11 vCPU-minutes."]}}